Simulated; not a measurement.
{"material": "amorphous In₁₆P₁₂Te₇₂", "nominal_atomic_percent": {"In": 16.0, "P": 12.0, "Te": 72.0}, "how_its_cells_were_made": "A learned potential (a NEP) cooled 6 melts of about 100 atoms (starting temperature 1200 K) at 0.7 K/ps, under 0.3 GPa, and another, PET-MAD, annealed them. VASP, in r²SCAN+rVV10 without spin, then relaxed each glass's atoms and volume at 0 K. The melts were cooled under a load, which was chosen to bring six trial glasses near their measured densities. So fast a quench leaves more disorder than a real glass has, and the composition may really crystallise or unmix.", "cell": "Number 4 of 6. One cell's values scatter about the glass's.", "atoms_in_the_cell": {"In": 16, "P": 12, "Te": 72}, "structure": {"method": "A learned potential's quench, last relaxed in r²SCAN+rVV10 by our DFT code.", "cubic_cell_side_angstrom": 15.194, "positions_angstrom": {"In": [[8.82, 1.58, 12.49], [13.55, 14.8, 5.74], [9.16, 4.76, 2.9], [14.14, 13.51, 9.33], [12.11, 12.56, 14.34], [4.83, 2.66, 8.35], [2.34, 2.0, 11.05], [6.14, 1.53, 0.19], [4.7, 9.78, 6.75], [6.41, 8.05, 3.89], [11.2, 12.03, 7.35], [0.43, 11.63, 3.27], [11.1, 10.5, 10.86], [1.81, 0.82, 7.57], [8.68, 8.84, 7.27], [3.3, 10.6, 11.77]], "P": [[6.78, 9.76, 11.07], [15.13, 5.44, 0.17], [13.5, 7.47, 10.81], [1.85, 6.52, 11.75], [1.01, 4.17, 13.87], [14.49, 7.16, 14.15], [13.64, 5.97, 12.48], [2.88, 5.3, 13.4], [1.56, 6.52, 1.23], [2.71, 7.14, 14.64], [0.28, 4.92, 11.84], [1.16, 8.04, 13.31]], "Te": [[14.74, 2.29, 8.34], [2.8, 1.59, 13.81], [7.28, 7.57, 0.14], [5.92, 4.12, 14.3], [5.2, 12.2, 2.34], [10.15, 1.53, 5.42], [6.68, 3.28, 11.71], [2.66, 4.29, 1.73], [5.68, 12.01, 11.08], [14.97, 5.7, 5.04], [10.99, 7.63, 10.51], [0.62, 13.55, 6.94], [4.91, 14.91, 13.63], [13.67, 8.71, 2.39], [5.01, 14.05, 5.73], [8.99, 11.18, 8.86], [11.18, 2.76, 11.52], [3.32, 14.28, 1.37], [11.8, 4.93, 14.99], [14.05, 14.18, 0.41], [14.66, 7.57, 7.02], [8.72, 13.84, 12.07], [1.78, 4.81, 6.93], [13.25, 10.7, 8.75], [14.83, 0.94, 10.78], [3.91, 12.3, 7.53], [5.18, 8.49, 12.65], [10.1, 11.44, 0.69], [11.45, 13.48, 11.72], [12.07, 3.64, 5.6], [11.81, 14.76, 7.98], [14.47, 1.86, 4.29], [7.72, 14.3, 6.41], [7.82, 0.26, 8.88], [8.24, 13.69, 0.1], [1.98, 9.71, 9.54], [12.06, 4.48, 2.61], [3.23, 4.4, 9.82], [2.86, 11.55, 14.44], [10.78, 7.95, 5.56], [12.66, 2.53, 13.81], [4.07, 8.88, 2.49], [8.64, 10.27, 12.79], [3.86, 0.21, 9.48], [0.9, 10.09, 5.58], [7.93, 2.42, 3.9], [4.38, 8.18, 9.0], [7.31, 13.85, 2.75], [0.61, 14.16, 13.38], [14.96, 12.08, 11.71], [9.77, 5.37, 5.88], [13.12, 10.09, 13.42], [7.59, 2.96, 8.35], [11.68, 8.89, 0.43], [4.51, 1.41, 2.47], [8.85, 7.68, 2.47], [7.08, 6.74, 8.18], [10.84, 11.46, 4.65], [2.92, 8.21, 5.02], [0.58, 10.1, 0.95], [5.21, 4.71, 2.81], [9.19, 7.57, 13.14], [8.77, 4.44, 15.01], [5.37, 10.32, 14.99], [5.83, 5.87, 5.57], [12.95, 12.93, 3.6], [3.21, 2.64, 5.86], [9.0, 1.5, 0.16], [1.83, 14.04, 3.76], [13.02, 1.81, 1.93], [7.11, 10.33, 5.37], [14.04, 5.69, 9.14]]}}, "density": {"method": "The volume that VASP's r²SCAN+rVV10 gave after the learned potential's quench.", "known_error": "It was about 4% under the measured density in 32 chalcogenide glasses and films.", "g_per_cm3": 5.39}, "thermal_conductivity": {"method": "Calculated by the harmonic theory of Allen and Feldman, in r²SCAN+rVV10 without spin, by our plane-wave PAW DFT code. That relaxed the cell's atoms again at its volume, to 0.003 eV/Å, and found its force constants by perturbation theory, at 300 eV and Γ. They were interpolated to 4×4×4 wavevectors, with the long-ranged forces of the Born charges. A mode's diffusivity sums its couplings to the others by the heat flux, and we gave that sum's delta function a Gaussian's standard deviation of 0.29 meV, which is four spacings of the lower half of the modes. The modes have Bose–Einstein statistics, and the structure is frozen at every temperature. Anharmonicity, the long free paths of sound waves, any electrons' heat and a film's interfaces are left out.", "known_error": "It usually reads low, and it failed its check on changes. For about 35 chalcogenide glasses and films at room temperature, it gave a median of about 0.75 of the measured value, and 0.6 to 1.15 for eight in ten. Most bulk selenides read about 0.7, as did Ge₂Sb₂Te₅, the best-measured film, while one laboratory's films and two Te-rich glasses mostly read high. It followed the changes among bulk Ge–Ga–Se glasses, but among like tellurides it did worse than assuming none. Other temperatures are unchecked, and many such glasses soften or crystallise below 600 K.", "at_300_k_w_per_m_k": 0.117, "along_x_y_and_z_at_300_k_w_per_m_k": [0.118, 0.12, 0.113], "by_temperature_w_per_m_k": {"100 K": 0.11, "150 K": 0.114, "200 K": 0.116, "250 K": 0.117, "300 K": 0.117, "400 K": 0.117, "500 K": 0.118, "600 K": 0.118}}, "dielectric_response": {"method": "Perturbation theory in r²SCAN+rVV10 by our DFT code, on one shifted k-point, with the ions' part from the harmonic modes at Γ. One soft mode can dominate that part in a cell.", "known_error": "These weren't checked against measurements, and defect levels in a quenched cell's gap can inflate them. In 99 chalcogenide cells the electronic constant was a median 6% above that of a method in VASP, and the static one 9%. In this cell, the program warned that the k-points may be too few for this response.", "electronic_dielectric_constant": 14.3, "static_dielectric_constant": 28.8, "mean_born_charges_e": {"In": 2.82, "P": -0.07, "Te": -0.62}}, "run_times": ["r²SCAN+rVV10 relaxation, perturbation theory with a field and Allen–Feldman sums in our DFT code (100 atoms): 2,781 s on 16 vCPUs (AMD EPYC)."]}